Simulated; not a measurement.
{"material": "amorphous Mg₀.₉La₀.₁O₀.₆₄N₀.₂₇ on 4H-SiC", "family": "amorphous insulators on GaN and silicon carbide", "design": {"channel": "4H-SiC", "host": "Mg", "guest": "La", "share": 0.1, "nitrogen": 0.3}, "what": "one cell of amorphous Mg₀.₉La₀.₁O₀.₆₄N₀.₂₇", "formula": "La7Mg62N19O44", "method": "Quenched from the melt with the learned potential PET-MAD, which also gave the vibrations, and relaxed with its cell in r²SCAN (our DFT code). The gap with vibrations is from one snapshot, so its difference from the gap at rest is noisy. A gap is at Γ. It passes over one filled level for every 20 anions, and up to as many empty ones that are spread over fewer than ten atoms. The optical permittivity is from r²SCAN in VASP.", "check_against_measurements": {"summary": "Barriers for holes were compared with 18 photoemission values from three groups, mostly of simple oxides on GaN. A change of insulator within one group's values was 0.63 eV off, against 1.03 eV for predicting no change, but among the metal oxides alone it was hardly better than predicting no change. Barriers for electrons failed the same check (1.6 eV off, no better than no change), and oxynitrides, the interface's own dipole and the other properties are unchecked.", "properties": {"barrier for holes": {"bar": "missed, with an error in a change of 0.63 eV, where 0.5 was allowed and predicting no change gives 1.03", "least_change_taken_as_resolved": "0.65 eV"}}, "failed": {"barrier for electrons": "an error in a change of 1.63 eV, against a bar of 0.50 and 1.60 for predicting no change"}}, "known_limit": "Against 12 measured cases on GaN and SiC, ten of this method's conduction edges were within about 0.8 eV, as often high as low. MgO's was about 3 eV too low, and that of an oxide of Al and Ti 1.5 eV too high. So a change in the barrier for electrons between insulators was no better than predicting none.", "caveats": ["By our own rule, a cell is partly crystallised if its cations' strongest Bragg peak is over half a perfect crystal's. Glassy ones have 0.15 to 0.4 of it, and some lie between.", "The hybrid's gaps of these glasses can miss those of real films by about 2 eV either way. Silica's is 9.9 eV against a measured 8.9 (Afanas'ev and Stesmans, 2000), and MgO's barriers on GaN are 2.3 eV for holes and 0.1 for electrons, against a measured 1.2 and 2.8 (Supardan and colleagues, 2019)."], "quench_ps": 14.1, "partly_crystallised": false, "density_g_cm3": 3.309, "optical_permittivity_zz": 3.887, "gap_ev": {"r2scan": 1.83, "hse06": 2.54, "dielectric_dependent_pbe0": 3.304, "dielectric_dependent_pbe0_with_vibrations": 3.299}, "cations": {"La": {"anions_around": 5.714, "median_bond_angstrom": 2.482}, "Mg": {"anions_around": 4.21, "median_bond_angstrom": 2.063}}, "largest_force_left_ev_angstrom": 0.025, "structure_from_learned_potential": {"lattice_angstrom": [[12.047, 0.0, 0.0], [0.0, 12.047, 0.0], [0.0, 0.0, 12.047]], "sites_fractional": [["Mg", 0.5944, 0.0417, 0.9985], ["Mg", 0.1795, 0.1332, 0.1843], ["Mg", 0.0145, 0.8003, 0.8012], ["Mg", 0.0431, 0.7017, 0.0429], ["O", 0.9821, 0.1214, 0.7627], ["N", 0.29, 0.2065, 0.2929], ["N", 0.6384, 0.4084, 0.2535], ["O", 0.9678, 0.5794, 0.5162], ["Mg", 0.7797, 0.4031, 0.7883], ["O", 0.5514, 0.2603, 0.4718], ["Mg", 0.817, 0.8415, 0.6534], ["O", 0.6222, 0.8807, 0.0092], ["O", 0.7698, 0.5297, 0.885], ["Mg", 0.5735, 0.0994, 0.4564], ["N", 0.5981, 0.3459, 0.0145], ["N", 0.111, 0.2864, 0.1306], ["Mg", 0.9734, 0.7492, 0.5006], ["Mg", 0.3866, 0.0748, 0.2563], ["La", 0.2294, 0.9029, 0.9878], ["O", 0.9426, 0.0787, 0.0229], ["O", 0.4938, 0.6161, 0.3653], ["Mg", 0.347, 0.6594, 0.9449], ["Mg", 0.9807, 0.0919, 0.6049], ["O", 0.6475, 0.0745, 0.6081], ["Mg", 0.8273, 0.6681, 0.8271], ["Mg", 0.694, 0.4561, 0.095], ["N", 0.1433, 0.0506, 0.538], ["O", 0.6671, 0.731, 0.8432], ["Mg", 0.4374, 0.5281, 0.7811], ["Mg", 0.9422, 0.9594, 0.1328], ["La", 0.9908, 0.3706, 0.5155], ["Mg", 0.1432, 0.5827, 0.8932], ["O", 0.9454, 0.4136, 0.3349], ["Mg", 0.6869, 0.7916, 0.1241], ["Mg", 0.8047, 0.5533, 0.5585], ["O", 0.8724, 0.683, 0.3489], ["Mg", 0.3771, 0.2632, 0.424], ["Mg", 0.442, 0.3198, 0.6155], ["N", 0.3968, 0.4309, 0.4828], ["Mg", 0.9256, 0.4806, 0.9485], ["Mg", 0.032, 0.9701, 0.4187], ["O", 0.81, 0.6771, 0.6634], ["Mg", 0.2187, 0.6163, 0.1715], ["Mg", 0.1549, 0.166, 0.3956], ["Mg", 0.1452, 0.0834, 0.8163], ["O", 0.6654, 0.8274, 0.5773], ["O", 0.3614, 0.1825, 0.5718], ["Mg", 0.6375, 0.1089, 0.7744], ["O", 0.8541, 0.4185, 0.6435], ["Mg", 0.1677, 0.8875, 0.2393], ["Mg", 0.0108, 0.565, 0.3541], ["O", 0.865, 0.8762, 0.8095], ["O", 0.1237, 0.9183, 0.7989], ["Mg", 0.5733, 0.4085, 0.405], ["O", 0.2644, 0.7549, 0.2569], ["Mg", 0.034, 0.5946, 0.6663], ["Mg", 0.5476, 0.3042, 0.8574], ["Mg", 0.2271, 0.4155, 0.7663], ["Mg", 0.8992, 0.0347, 0.8711], ["Mg", 0.6003, 0.0049, 0.2533], ["O", 0.0788, 0.7517, 0.6419], ["Mg", 0.3373, 0.0251, 0.5275], ["O", 0.3327, 0.2958, 0.0132], ["O", 0.3154, 0.7555, 0.4992], ["O", 0.0627, 0.8495, 0.1175], ["Mg", 0.8079, 0.3644, 0.2542], ["N", 0.9174, 0.9228, 0.5446], ["Mg", 0.5418, 0.5535, 0.2213], ["O", 0.3754, 0.8108, 0.8854], ["Mg", 0.7831, 0.0351, 0.5241], ["Mg", 0.2303, 0.4506, 0.5128], ["O", 0.8274, 0.2125, 0.2005], ["N", 0.4521, 0.9976, 0.3954], ["Mg", 0.3519, 0.5218, 0.343], ["O", 0.8923, 0.3328, 0.8796], ["La", 0.715, 0.2854, 0.5805], ["O", 0.1859, 0.552, 0.3872], ["Mg", 0.1001, 0.9131, 0.6319], ["N", 0.0302, 0.0672, 0.2761], ["N", 0.5218, 0.1065, 0.1419], ["N", 0.3612, 0.498, 0.1744], ["N", 0.9911, 0.6537, 0.8785], ["O", 0.2813, 0.5879, 0.8063], ["O", 0.1339, 0.4713, 0.6424], ["Mg", 0.3983, 0.1434, 0.0245], ["Mg", 0.2094, 0.2014, 0.6178], ["O", 0.1019, 0.4304, 0.8962], ["Mg", 0.975, 0.764, 0.2455], ["N", 0.0307, 0.6076, 0.1849], ["Mg", 0.3375, 0.2254, 0.8382], ["Mg", 0.171, 0.3095, 0.9778], ["Mg", 0.0199, 0.2831, 0.8033], ["O", 0.6532, 0.4937, 0.527], ["N", 0.2897, 0.0644, 0.9109], ["O", 0.6019, 0.8382, 0.2531], ["La", 0.7414, 0.8292, 0.38], ["O", 0.161, 0.2963, 0.4927], ["O", 0.574, 0.9396, 0.7932], ["O", 0.072, 0.8151, 0.3747], ["O", 0.4818, 0.5748, 0.935], ["O", 0.2666, 0.9943, 0.1646], ["Mg", 0.6409, 0.6999, 0.6804], ["Mg", 0.6393, 0.6026, 0.9439], ["La", 0.4302, 0.8057, 0.3456], ["O", 0.5006, 0.138, 0.8782], ["Mg", 0.7173, 0.8965, 0.875], ["O", 0.2053, 0.6758, 0.0152], ["La", 0.7806, 0.2418, 0.996], ["Mg", 0.1981, 0.7125, 0.4015], ["Mg", 0.5733, 0.2708, 0.1682], ["N", 0.4088, 0.3668, 0.7732], ["N", 0.8588, 0.4394, 0.1049], ["N", 0.1806, 0.2464, 0.7793], ["Mg", 0.4989, 0.5668, 0.525], ["Mg", 0.276, 0.3383, 0.1806], ["Mg", 0.5328, 0.8116, 0.8926], ["N", 0.7191, 0.0276, 0.3719], ["Mg", 0.9787, 0.1847, 0.1467], ["N", 0.6774, 0.2749, 0.7583], ["Mg", 0.855, 0.1209, 0.3301], ["Mg", 0.016, 0.4248, 0.1716], ["Mg", 0.8492, 0.5939, 0.1822], ["O", 0.3914, 0.9365, 0.6569], ["La", 0.3144, 0.7538, 0.6831], ["Mg", 0.4373, 0.4303, 0.0267], ["O", 0.6718, 0.6236, 0.1123], ["O", 0.8378, 0.8364, 0.1784], ["Mg", 0.4143, 0.9994, 0.8105], ["Mg", 0.5566, 0.9348, 0.6299], ["O", 0.8805, 0.1771, 0.5069], ["O", 0.488, 0.6431, 0.6702], ["O", 0.7364, 0.0626, 0.9034]]}, "structure_after_r2scan": {"lattice_angstrom": [[12.198, -0.258, 0.238], [-0.258, 11.886, -0.125], [0.238, -0.125, 11.949]], "sites_fractional": [["Mg", 0.5929, 0.0254, 0.9972], ["Mg", 0.1759, 0.1292, 0.1898], ["Mg", 0.0153, 0.8, 0.8033], ["Mg", 0.0406, 0.6918, 0.0503], ["O", 0.9891, 0.1244, 0.7679], ["N", 0.2931, 0.2111, 0.2935], ["N", 0.6377, 0.4139, 0.257], ["O", 0.0006, 0.5783, 0.502], ["Mg", 0.7861, 0.4121, 0.7755], ["O", 0.5509, 0.2738, 0.4787], ["Mg", 0.817, 0.8401, 0.6534], ["O", 0.6214, 0.862, 0.0007], ["O", 0.7705, 0.5343, 0.8805], ["Mg", 0.5713, 0.1028, 0.4612], ["N", 0.5951, 0.3617, 0.0112], ["N", 0.1161, 0.2799, 0.1315], ["Mg", 0.9693, 0.7456, 0.5095], ["Mg", 0.3847, 0.0756, 0.2553], ["La", 0.2204, 0.9056, 0.9915], ["O", 0.9752, 0.0551, 0.0156], ["O", 0.4956, 0.6199, 0.3586], ["Mg", 0.3411, 0.6639, 0.9476], ["Mg", 0.9774, 0.0914, 0.6094], ["O", 0.6412, 0.0739, 0.6098], ["Mg", 0.8303, 0.6721, 0.8127], ["Mg", 0.6986, 0.4693, 0.0969], ["N", 0.1458, 0.0521, 0.5381], ["O", 0.6731, 0.7227, 0.8137], ["Mg", 0.4405, 0.5413, 0.7777], ["Mg", 0.9513, 0.9499, 0.1407], ["La", 0.9821, 0.3641, 0.5143], ["Mg", 0.1375, 0.5775, 0.8904], ["O", 0.8996, 0.4281, 0.353], ["Mg", 0.6874, 0.787, 0.1213], ["Mg", 0.8205, 0.5642, 0.514], ["O", 0.8577, 0.6754, 0.3708], ["Mg", 0.3838, 0.2697, 0.4231], ["Mg", 0.444, 0.3309, 0.6124], ["N", 0.3921, 0.4395, 0.4875], ["Mg", 0.9145, 0.4926, 0.944], ["Mg", 0.0309, 0.9689, 0.4211], ["O", 0.8536, 0.6817, 0.6424], ["Mg", 0.2196, 0.6116, 0.1735], ["Mg", 0.1625, 0.1671, 0.4034], ["Mg", 0.1405, 0.0869, 0.8353], ["O", 0.6719, 0.8243, 0.5768], ["O", 0.3562, 0.1921, 0.5749], ["Mg", 0.637, 0.1067, 0.7769], ["O", 0.8461, 0.4345, 0.6246], ["Mg", 0.1674, 0.8733, 0.2469], ["Mg", 0.0396, 0.5367, 0.3475], ["O", 0.8663, 0.8691, 0.8111], ["O", 0.1246, 0.9211, 0.8017], ["Mg", 0.5756, 0.4423, 0.4162], ["O", 0.2624, 0.7477, 0.2668], ["Mg", 0.0269, 0.5958, 0.663], ["Mg", 0.551, 0.3104, 0.8533], ["Mg", 0.2457, 0.4182, 0.7607], ["Mg", 0.9016, 0.0293, 0.8746], ["Mg", 0.6006, 0.0124, 0.2544], ["O", 0.0911, 0.7554, 0.6399], ["Mg", 0.3389, 0.0316, 0.5324], ["O", 0.3396, 0.2973, 0.0119], ["O", 0.3275, 0.7165, 0.5024], ["O", 0.0619, 0.8373, 0.1295], ["Mg", 0.7961, 0.3449, 0.248], ["N", 0.9168, 0.9304, 0.5495], ["Mg", 0.537, 0.5557, 0.2109], ["O", 0.3714, 0.8175, 0.8838], ["Mg", 0.7799, 0.0335, 0.5272], ["Mg", 0.2249, 0.4509, 0.5175], ["O", 0.829, 0.1967, 0.1876], ["N", 0.4486, 0.0028, 0.3939], ["Mg", 0.3532, 0.519, 0.3387], ["O", 0.8926, 0.344, 0.8643], ["La", 0.712, 0.2846, 0.5788], ["O", 0.1949, 0.5363, 0.3793], ["Mg", 0.0999, 0.9201, 0.6354], ["N", 0.0236, 0.0642, 0.2782], ["N", 0.5225, 0.1071, 0.138], ["N", 0.3634, 0.5019, 0.1677], ["N", 0.9908, 0.6513, 0.8776], ["O", 0.2815, 0.583, 0.8103], ["O", 0.1304, 0.4719, 0.6607], ["Mg", 0.4043, 0.1466, 0.0218], ["Mg", 0.2049, 0.2026, 0.6262], ["O", 0.0868, 0.4335, 0.9463], ["Mg", 0.9687, 0.7519, 0.2581], ["N", 0.0324, 0.5957, 0.1927], ["Mg", 0.3444, 0.2242, 0.8369], ["Mg", 0.1816, 0.3052, 0.9761], ["Mg", 0.0272, 0.2902, 0.8122], ["O", 0.6519, 0.5418, 0.5348], ["N", 0.289, 0.0665, 0.9152], ["O", 0.5982, 0.8437, 0.2479], ["La", 0.732, 0.8251, 0.3762], ["O", 0.1533, 0.2967, 0.5045], ["O", 0.572, 0.9364, 0.7974], ["O", 0.0719, 0.8105, 0.3816], ["O", 0.4826, 0.6018, 0.9251], ["O", 0.2625, 0.9888, 0.1732], ["Mg", 0.6434, 0.6724, 0.649], ["Mg", 0.6396, 0.6037, 0.9368], ["La", 0.4273, 0.8077, 0.3388], ["O", 0.5017, 0.1401, 0.8762], ["Mg", 0.7137, 0.8886, 0.8666], ["O", 0.2004, 0.6735, 0.0182], ["La", 0.768, 0.2548, 0.9823], ["Mg", 0.193, 0.701, 0.4166], ["Mg", 0.5615, 0.2823, 0.1653], ["N", 0.4183, 0.3745, 0.7747], ["N", 0.8565, 0.4323, 0.1022], ["N", 0.1866, 0.2551, 0.7963], ["Mg", 0.4554, 0.6017, 0.5215], ["Mg", 0.2771, 0.3386, 0.1781], ["Mg", 0.5295, 0.7865, 0.874], ["N", 0.715, 0.0327, 0.3761], ["Mg", 0.9809, 0.1774, 0.1346], ["N", 0.6849, 0.2752, 0.761], ["Mg", 0.8571, 0.1115, 0.3214], ["Mg", 0.0286, 0.4245, 0.1144], ["Mg", 0.8654, 0.5513, 0.2359], ["O", 0.3914, 0.9364, 0.6558], ["La", 0.3008, 0.7581, 0.6897], ["Mg", 0.438, 0.4383, 0.0182], ["O", 0.6518, 0.6249, 0.1021], ["O", 0.8373, 0.8316, 0.1911], ["Mg", 0.4131, 0.9897, 0.8177], ["Mg", 0.5573, 0.9242, 0.6348], ["O", 0.8793, 0.1807, 0.5209], ["O", 0.4788, 0.6641, 0.6739], ["O", 0.739, 0.0592, 0.9036]]}, "run_times": ["r²SCAN and HSE06 on the channel's crystal in our DFT code (8 atoms): 8 s on 16 vCPUs (Intel Xeon).", "melt, quench and vibrations of the glass with PET-MAD, 6 runs (132 atoms): 1,288 to 1,425 s each on 4 vCPUs (Intel Xeon).", "r²SCAN relaxation of the glass in our DFT code, 6 runs (132 atoms): 103 to 543 s each on 16 vCPUs (AMD EPYC).", "levels of the glass in our DFT code, once with HSE06 and twice with dielectric-dependent PBE0, 6 runs (132 atoms): 415 to 891 s each on 16 vCPUs (AMD EPYC, Intel Xeon).", "melt and quench of the insulator on the channel with PET-MAD, 10 runs (303 atoms): 1,131 to 2,499 s each on 16 vCPUs (AMD EPYC).", "r²SCAN relaxation of the stack in our DFT code, 10 runs (399 atoms): 291 to 1,221 s each on 16 vCPUs (Intel Xeon)."]}